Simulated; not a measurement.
{"formula": "AgVO3", "space_group": "R-3", "property": "spin–orbit splittings at the band edges", "method": {"name": "r²SCAN with spin–orbit coupling", "program": "dft", "known_error": "In our tests on 11 semiconductors with no atom heavier than tellurium, r²SCAN's split-off energies were typically 5% under the measured ones (in Carrier and Wei, arXiv:cond-mat/0403409), while its gaps are usually too narrow, and its spin splittings have had only one test against measurement (Sakano et al., arXiv:1205.3005)."}, "notes": ["The bands, and so the gap, were made self-consistent with spin–orbit coupling, with no atom moved.", "The crystal has an inversion, which with time reversal keeps every level twofold, so no band's spins are split.", "Coordinates of k are in the reciprocal axes of the conventional cell.", "The remaining notes are on the crystal's structure and ground state.", "r²SCAN puts Cu's and Ag's filled d levels too high, so such a compound's gap is typically 0.8 to 1.5 eV too narrow, and can close."], "values": {"r²SCAN_gap_without_the_coupling_eV": 1.66, "r²SCAN_gap_with_the_coupling_eV": 1.62, "valence_top_at": "Γ", "conduction_bottom_at": "near k = (0.07, 0.28, 0.4)", "valence_spin_splitting_meV": 0, "valence_spin_splitting_coefficient_α_eV_Å": 0, "conduction_spin_splitting_meV": 0, "conduction_spin_splitting_coefficient_α_eV_Å": 0}, "structure": {"cell": {"a": 5.025, "c": 16.282}, "sites": [["Ag", "6c", 0, 0, 0.1456], ["V", "6c", 0, 0, 0.3526], ["O", "18f", 0.003, 0.3889, 0.9342]], "relaxed_in": "r²SCAN", "starting_structure": "a calculated one from the Open Quantum Materials Database"}, "ground_state": {"method": "r²SCAN", "program": "dft", "energy_above_hull_meV_per_atom": 24, "magnetic_order": "none"}, "notes_on_the_results": {"notes": ["Without the coupling, neither edge is a threefold level that lies clear of the other bands, so no split-off energy is given.", "The remaining notes are on the crystal's structure and ground state.", "The crystal lies 24 meV per atom above another structure of this formula, one from the Materials Project in space group Cm."]}, "run_times": {"this_property": ["r²SCAN+SOC single point with band energies (10 atoms, 81 k-points, with a search for the band edges over many further k-points): 8 s on 16 vCPUs (AMD EPYC)."]}}